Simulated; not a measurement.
{"formula": "Na3AlTe3", "space_group": "P2_1/c", "property": "band gap under pressure", "method": {"name": "r²SCAN+rVV10, from cells of slightly less and more volume with the shape and atoms relaxed, at 0 K", "program": "dft", "known_error": "In our tests of r²SCAN on nine mostly stiff crystals without moments, the gap's dE/d ln V was on average 1.0 eV from the measured one and its dE/dP 7 meV per GPa, though a soft crystal's error per GPa can be many times that."}, "notes": ["The slopes leave out spin–orbit coupling, which can change them.", "The remaining notes are on the crystal's structure and ground state.", "The gap in r²SCAN+rVV10 is typically 20 to 30% too narrow, by our tests."], "caution": "Some of these results are doubtful; see the notes after them.", "values": {"gap_slope_with_pressure_meV_per_GPa": -31.1, "gap_slope_with_log_volume_eV": 0.6, "least_direct_gap_slope_with_log_volume_eV": 0.16, "hydrostatic_bulk_modulus_GPa": 19.2}, "structure": {"cell": {"a": 7.985, "b": 7.659, "c": 16.028, "beta": 119.23}, "sites": [["Na", "4e", 0.0533, 0.0184, 0.276], ["Na", "4e", 0.28, 0.5017, 0.6049], ["Na", "4e", 0.3192, 0.0035, 0.5971], ["Al", "4e", 0.3335, 0.6398, 0.4169], ["Te", "4e", 0.0386, 0.7426, 0.9237], ["Te", "4e", 0.3449, 0.2101, 0.9258], ["Te", "4e", 0.3432, 0.7386, 0.266]], "relaxed_in": "r²SCAN+rVV10", "starting_structure": "a measured one from the Crystallography Open Database"}, "ground_state": {"method": "r²SCAN+rVV10", "program": "dft", "energy_above_hull_meV_per_atom": 0, "band_gap_eV": 2.52, "band_gap_with_spin_orbit_eV": 2.43, "magnetic_order": "none"}, "notes_on_the_results": {"notes": ["With 2% less and more volume (steps of 0.02 in ln V), and the shape and atoms relaxed, the pressure changes by +0.40 and −0.37 GPa, which is a bulk modulus of 19.2 GPa. Each 1% of volume changes a by 0.34%, b by 0.39% and c by 0.32%, and the angles too.", "The r²SCAN+rVV10 gap changes by −12 meV when squeezed and by +12 meV when stretched, so dE/d ln V is 0.60 eV and dE/dP is −31.1 meV per GPa.", "The least direct gap changes by −3 meV when squeezed and by +3 meV when stretched, so its dE/d ln V is 0.16 eV and its dE/dP is −8.5 meV per GPa.", "A slope of under 1 eV in the volume is within the method's error, so even its sign is unsure."]}, "run_times": {"this_property": ["r²SCAN+rVV10 relaxation in a fixed cell, 7 runs (28 atoms, 48 k-points): from 24 s (1 step) to 2.5 min (5 steps) on 16 vCPUs (Intel Xeon), summing to 7.9 min.", "r²SCAN+rVV10 single point with band energies, 3 runs (28 atoms, 12 k-points): from 16 s to 27 s (both of those: bands at 26 k-points) on 16 vCPUs (Intel Xeon), summing to 66 s.", "Together these used 2.4 vCPU-hours."]}}